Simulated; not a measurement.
{"formula": "Cs2ZnH4", "space_group": "Pnma", "property": "refractive index and optical absorption", "method": {"name": "r²SCAN by independent particles, moved to HSE06's gap, without excitons, local fields, phonons or spin–orbit coupling", "program": "dft", "known_error": "In our tests on 54 crystals with direct gaps over 1.2 eV, it missed the refractive index measured below the gap by 3% on average, while Abbe numbers were about a quarter too high, and absorption near the edge was often only half the measured."}, "notes": ["Coordinates of k are in the reciprocal axes of the conventional cell.", "The remaining notes are on the crystal's structure and ground state.", "The gap in r²SCAN is typically 20 to 30% too narrow, by our tests."], "structure": {"cell": {"a": 8.596, "b": 6.292, "c": 11.057}, "sites": [["Cs", "4c", 0.0169, 0.25, 0.1841], ["Cs", "4c", 0.3408, 0.25, 0.9042], ["Zn", "4c", 0.2539, 0.25, 0.5846], ["H", "4c", 0.194, 0.25, 0.4423], ["H", "4c", 0.4452, 0.25, 0.5952], ["H", "8d", 0.184, 0.0356, 0.6512]], "relaxed_in": "r²SCAN", "starting_structure": "a calculated one from the Materials Project"}, "values": {"refractive_index_at_long_wavelengths": 1.75, "electronic_permittivity": 3.05, "refractive_index_at_589_nm": 1.79, "birefringence_at_long_wavelengths": 0.001, "birefringence_at_589_nm": 0.002, "abbe_number": 24, "onset_of_direct_absorption_at_1_per_μm_eV": 5.03, "onset_above_band_gap_eV": 0.07, "onset_of_direct_absorption_at_10_per_μm_eV": 5.22, "direct_absorption_at_589_nm_per_μm": 0, "efficiency_of_an_ideal_solar_cell_0.5_μm_thick_by_direct_absorption_percent": 0.0}, "ground_state": {"method": "r²SCAN", "program": "dft", "energy_above_hull_meV_per_atom": 0, "magnetic_order": "none"}, "notes_on_the_results": {"notes": ["Every transition is moved up by 0.62 eV, which makes the least direct gap 5.01 eV, as in HSE06. The band gap in HSE06 is 4.96 eV, and without phonons nothing is absorbed between the two.", "The transition across r²SCAN's least direct gap, at a point near k = (0.17, 0, 0), is weak: its Kane energy 2|p|²/m is 0.97 eV, as a mean over polarisations (0.00 along a, 2.9 along b and 0.00 along c). The first transition at that point whose mean Kane energy is 1 eV or more lies 0.23 eV higher.", "The polarisations' onsets lie close together: their spread, from where one reaches 1 per μm to where all do, is 0.07 eV.", "Up to 12 eV, the mean ε₂, smoothed, has peaks of 5.1 at 6.1 eV and 1.7 at 9.7 eV.", "The onsets share the error of HSE06's gap. In our tests on crystals other than halides to which it gave 4 to 6 eV, HSE06 missed 14 measured band gaps by 0.4 eV on average, nearly always too narrow, and 28 edges of absorption by as much, either way."]}, "run_times": {"this_property": ["HSE06 single point with band energies (28 atoms, 12 k-points, bands at 11 k-points): 40 s on 16 vCPUs (AMD EPYC).", "r²SCAN single point with independent-particle optics, 2 runs (28 atoms, 36 k-points): 60 s (1 k-point for the optics, 59 empty bands) and 9.4 min (113 empty bands) on 4 vCPUs.", "Together these used 52 vCPU-minutes."]}}